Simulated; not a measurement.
{"formula": "C10H8CdN2O2S2", "space_group": "P2_1/c", "property": "spin–orbit splittings at the band edges", "method": {"name": "r²SCAN with spin–orbit coupling", "program": "dft", "known_error": "In our tests on 11 semiconductors with no atom heavier than tellurium, r²SCAN's split-off energies were typically 5% under the measured ones (in Carrier and Wei, arXiv:cond-mat/0403409), while its gaps are usually too narrow, and its spin splittings have had only one test against measurement (Sakano et al., arXiv:1205.3005)."}, "notes": ["The bands, and so the gap, were made self-consistent with spin–orbit coupling, with no atom moved.", "The crystal has an inversion, which with time reversal keeps every level twofold, so no band's spins are split.", "Coordinates of k are in the reciprocal axes of the conventional cell.", "The remaining notes are on the crystal's structure and ground state.", "The gap in r²SCAN+rVV10 is typically 20 to 30% too narrow, by our tests."], "structure": {"cell": {"a": 3.757, "b": 18.602, "c": 8.623, "beta": 112.02}, "sites": [["N", "4e", 0.0122, 0.0748, 0.3262], ["H", "4e", 0.1661, 0.7575, 0.0058], ["H", "4e", 0.2554, 0.1625, 0.69], ["H", "4e", 0.3657, 0.0476, 0.5659], ["H", "4e", 0.4753, 0.7275, 0.3063], ["Cd", "2a", 0, 0, 0], ["C", "4e", 0.1195, 0.1541, 0.5563], ["C", "4e", 0.1152, 0.7056, 0.0509], ["C", "4e", 0.1807, 0.0898, 0.492], ["C", "4e", 0.2316, 0.6234, 0.2839], ["C", "4e", 0.2873, 0.6895, 0.2189], ["O", "4e", 0.0876, 0.0118, 0.2762], ["S", "4e", 0.46, 0.6032, 0.4937]], "relaxed_in": "r²SCAN+rVV10", "starting_structure": "a measured one from the Crystallography Open Database"}, "values": {"r²SCAN_gap_without_the_coupling_eV": 2.37, "r²SCAN_gap_with_the_coupling_eV": 2.37, "valence_top_at": "zone-boundary point k = (0, 0, 0.5)", "conduction_bottom_at": "zone-boundary point k = (0.5, 0, 0)", "valence_spin_splitting_meV": 0, "valence_spin_splitting_coefficient_α_eV_Å": 0, "conduction_spin_splitting_meV": 0, "conduction_spin_splitting_coefficient_α_eV_Å": 0}, "ground_state": {"method": "r²SCAN+rVV10", "program": "dft", "energy_above_hull_meV_per_atom": 353, "magnetic_order": "none"}, "notes_on_the_results": {"notes": ["Without the coupling, neither edge is a threefold level that lies clear of the other bands, so no split-off energy is given."]}, "run_times": {"this_property": ["r²SCAN single point, 2 runs (50 atoms): 8 s (20 k-points) and 17 s (80 k-points) on 16 vCPUs (AMD EPYC).", "r²SCAN single point with band energies, 4 runs (50 atoms, 20 k-points): from 9 s (bands at 10 k-points) to 17 s (bands at 43 k-points) on 16 vCPUs (AMD EPYC), summing to 56 s.", "r²SCAN+SOC single point with band energies (50 atoms, 20 k-points, with a search for the band edges over many further k-points): 26 s on 16 vCPUs (AMD EPYC).", "Together these used 29 vCPU-minutes."]}}